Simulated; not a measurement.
{"formula": "TiVW4", "space_group": "C2/m", "property": "relaxed structure and formation energy", "method": {"name": "r²SCAN", "program": "dft", "known_error": "On magnetic metals in our tests, it missed measured formation enthalpies by 0.08 eV per atom and volumes by 2% on average. Its competing phases and elements may have used one too. Put on one zero, their energies agreed within 0.13 meV per atom in nine of ten, but about one magnetic run in fifty ended in another state."}, "notes": ["A learned potential took the relaxation's first steps, and DFT finished it. No distortion of lower symmetry was looked for, except any that an order of spins or orbitals brings, so the crystal may be unstable against one.", "The hull is built from a list of measured and predicted phases of these elements, in the same method. Most of those were relaxed by a learned potential and then loosely by DFT, which in a few left the potential's cell as it was.", "In our tests the cohesive energies of 22 transition metals missed by 0.4 eV per atom on average, and a compound carries its elements' errors in proportion.", "The states at the Fermi level are averaged over about 0.1 eV.", "A label such as W1 counts that element's sites, in the structure's order.", "The formation energy is relative to ω-Ti (lower in r²SCAN than its usual form), bcc V and bcc W.", "Our list of phases has no other structure of this formula, so none was compared."], "caution": "Some of these results are doubtful; see the notes after them.", "structure": {"cell": {"a": 9.427, "b": 4.419, "c": 5.466, "beta": 125.42}, "sites": [["Ti", "2a", 0, 0, 0], ["V", "2c", 0, 0, 0.5], ["W", "4i", 0.3294, 0, 0.6589], ["W", "4i", 0.3369, 0, 0.1661]], "relaxed_in": "r²SCAN", "before_relaxation": {"source": "a calculated one from the Alexandria database", "space_group": "C2/m", "cell": {"a": 9.461, "b": 4.433, "c": 5.499, "beta": 125.45}, "sites": [["Ti", "2a", 0, 0, 0], ["V", "2c", 0, 0, 0.5], ["W", "4i", 0.3297, 0, 0.6603], ["W", "4i", 0.3365, 0, 0.1667]]}}, "values": {"formation_energy_eV_per_atom": -0.07, "energy_above_hull_meV_per_atom": 13, "cohesive_energy_eV_per_atom": 6.94, "band_gap_eV": 0.0, "states_at_fermi_level_per_eV_per_atom": 0.82, "unenhanced_sommerfeld_coefficient_mJ_per_K2_per_mol_of_atoms": 1.93, "density_g_per_cm3": 14.93, "volume_Å3_per_atom": 15.46, "magnetic_order": "ferromagnetic", "kind_of_order_is_decided_in_this_method": false, "net_moment_μB_per_formula_unit": 0.61, "dimensions_of_bonding": 3, "is_polar": false, "nearest_neighbours_Å": {"W–W": 2.67, "V–W": 2.7, "Ti–W": 2.73}, "neighbours": {"Ti": "12 W (4 at 2.73, 2 at 2.75 and 6 at 3.11 Å) and 2 V at 2.73 Å", "V": "12 W (6 at 2.70 to 2.71 and 6 at 3.14 to 3.15 Å) and 2 Ti at 2.73 Å", "W1": "8 W (5 at 2.67 to 2.74 and 3 at 3.16 to 3.22 Å), 3 V (1 at 2.70 and 2 at 3.14 Å) and 3 Ti (2 at 2.73 and 1 at 3.11 Å)", "W2": "8 W (5 at 2.71 to 2.74 and 3 at 3.13 to 3.16 Å), 3 V (2 at 2.71 and 1 at 3.15 Å) and 3 Ti (1 at 2.75 and 2 at 3.11 Å)"}, "lowest_mixture_of_other_formulas": [{"formula": "VW2", "space_group": "I4/mmm", "share_of_atoms": 0.5, "formation_energy_eV_per_atom": -0.096, "structure_is_from": "OQMD"}, {"formula": "TiW4", "space_group": "R-3m", "share_of_atoms": 0.417, "formation_energy_eV_per_atom": -0.085, "structure_is_from": "our own calculations"}, {"formula": "Ti", "share_of_atoms": 0.083}], "energy_above_that_mixture_meV_per_atom": 13}, "notes_on_the_results": {"notes": ["The relaxed crystal is itself among the listed phases, one from Alexandria.", "The magnetic order is undecided, since the lowest states are too close to rank with confidence. DFT often gives a metal weak moments that the real one lacks, so this one's may not be real.", "Its bands and formation energy have no values with spin–orbit coupling, since the further runs for that didn't find the crystal's magnetic state again. Those runs have no gap, with the coupling or without it."]}, "run_times": {"relaxation_and_ground_state": ["The learned potential PET-OMat, first guess at the structure, which DFT may not use (6 atoms): 10 s on 4 vCPUs (Intel Xeon).", "r²SCAN single point, 5 runs (6 atoms): from 10 s (384 k-points, light settings) to 24 s (1,080 k-points) on 4 vCPUs (AMD EPYC), summing to 82 s.", "r²SCAN single point, 11 runs (spin-polarised): from 14 s (12 atoms, 192 k-points, light settings) to 49 s (12 atoms, 540 k-points) on 16 vCPUs (AMD EPYC), summing to 4.3 min.", "r²SCAN relaxation, 6 runs: from 14 s (6 atoms, 480 k-points, 5 steps) to 89 s (12 atoms, 540 k-points, spin-polarised, 4 steps) on 16 vCPUs (AMD EPYC), summing to 3.6 min.", "r²SCAN single point (12 atoms, 192 k-points, spin-polarised, light settings): 27 s on 16 vCPUs (AMD EPYC).", "r²SCAN relaxation, 2 runs (12 atoms, 224 k-points, spin-polarised, 6 steps): 4.1 to 4.5 min each on 16 vCPUs (AMD EPYC).", "r²SCAN single point with band energies (6 atoms, 1,080 k-points, bands at 614 k-points, spin-polarised): 25 s on 16 vCPUs (AMD EPYC).", "r²SCAN single point with density of states, 2 runs (6 atoms, 240 k-points, 1,920-point k-mesh for the density of states, spin-polarised): 16 to 23 s each on 16 vCPUs (AMD EPYC).", "r²SCAN+SOC single point with density of states (6 atoms, 240 k-points, 1,920-point k-mesh for the density of states): 92 s on 16 vCPUs (AMD EPYC).", "Together these used 5.3 vCPU-hours."]}}